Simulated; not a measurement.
{"formula": "AgNTe2", "space_group": "Cmmm", "property": "band gap", "method": {"name": "HSE06, without phonons or spin–orbit coupling, but for the values that name the coupling", "program": "dft", "known_error": "In our tests HSE06 closed several narrow gaps, of up to 0.3 eV, and an optical one of 0.75 eV. A zero can also be false where the real crystal has a lower symmetry."}, "notes": ["The calculation keeps the crystal's symmetry, so it could miss a gap that needs orbitals or charges to order, or atoms to pair."], "values": {"band_gap_eV": 0.0, "band_gap_with_spin_orbit_eV": 0.0}, "structure": {"cell": {"a": 6.016, "b": 7.863, "c": 10.282}, "sites": [["Ag", "4g", 0.2495, 0, 0], ["N", "4h", 0.409, 0, 0.5], ["Te", "8m", 0.25, 0.25, 0.1917]], "relaxed_in": "r²SCAN+rVV10", "starting_structure": "a calculated one from the Alexandria database"}, "ground_state": {"method": "r²SCAN+rVV10", "program": "dft", "energy_above_hull_meV_per_atom": 105, "band_gap_eV": 0.0, "band_gap_with_spin_orbit_eV": 0.0, "magnetic_order": "none"}, "notes_on_the_results": {"notes": ["When HSE06 is made self-consistent with spin–orbit coupling, there is still no gap.", "The remaining notes are on the crystal's structure and ground state.", "The crystal's relaxation began in space group P-1 with 8 atoms in the primitive cell, and ended within 0.03 Å of the higher symmetry of space group Cmmm."]}, "run_times": {"this_property": ["HSE06 single point with band energies (8 atoms, 72 k-points, bands at 10 k-points): 35 s on 16 vCPUs (AMD EPYC).", "HSE06 single point (8 atoms, 72 k-points): 23 s on 16 vCPUs (AMD EPYC).", "r²SCAN+SOC single point with band energies (8 atoms, 120 k-points, with a search for the band edges over many further k-points): 2.6 min on 16 vCPUs (AMD EPYC).", "HSE06+SOC single point with band energies (8 atoms, 72 k-points, bands at 2 k-points): 3.5 min on 32 vCPUs (AMD EPYC).", "r²SCAN single point (8 atoms, 50 k-points): 8 s on 4 vCPUs (AMD EPYC).", "r²SCAN single point (8 atoms, 384 k-points): 15 s on 16 vCPUs (AMD EPYC).", "r²SCAN single point with band energies (8 atoms, 192 k-points, bands at 489 k-points): 18 s on 16 vCPUs (AMD EPYC).", "Together these used 3.0 vCPU-hours."]}}